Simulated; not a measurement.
{"material": "MoTe₂ on WTeS", "family": "stacked monolayers of transition-metal dichalcogenides", "design": {"first": "WTeS", "second": "MoTe2"}, "what": "The band offsets of one monolayer on another. The barrier for an electron is the second sheet's conduction edge less the first's, and for a hole the first's valence edge less the second's. Where a sheet's two faces are of different elements, the one named last faces the other sheet. A polar sheet's free structure may be given either way up. No sheet's stability was tested. Structures are Cartesian, in Å.", "method": "Each free sheet is relaxed in r²SCAN+rVV10 within its structure type, after a rough relaxation in PBEsol. Its band edges against the vacuum are HSE06's, with r²SCAN's shift by spin–orbit coupling. A slightly strained common cell, relaxed in r²SCAN+rVV10, adds the dipole that joining makes. It stands for a twisted or incommensurate stack, on which the spacing and binding depend. The sheets' mixing of states and screening of each other are left out, as are excitons, and an alloy is one ordered cell. All is in VASP, without spin polarisation.", "check_against_measurements": {"summary": "Five measured barriers for electrons, all between dichalcogenides of Mo, W or Pt, were missed by 0.07 eV on average, and the difference between two that share a sheet by 0.13 eV, against 0.29 for predicting no change. Three are differences of excitons' energies that neglect their binding, so are probably too small (Baranowski 2017, Catanzaro 2023, Zhao 2024), one is converted from a valence offset (Li 2021, with Goryca 2019's gaps), and the only one from tunnelling spectra was missed by 0.26 eV (Zhang 2025). No polar sheet, no sheet of Zr, Hf or Pd, and no gap or binding energy was checked.", "properties": {"barrier for electrons": {"bar": "missed, with only five measured junctions and four independent changes, where it asks for six of each (their error in a change was 0.13 eV, against 0.29 for predicting none)", "least_change_taken_as_resolved": "0.3 eV"}}, "failed": {"barrier for holes": "an error in a change of 1.12 eV, against a bar of 0.35 and 1.07 for predicting no change, mostly through three doubtful measurements among nine"}}, "first": {"name": "WTeS", "formula": "WTeS", "structure_type": "trigonal prisms, like MoS₂", "edges_against_the_facing_vacuum_eV": {"r2SCAN": {"valence": -5.868, "conduction": -4.512}, "HSE06": {"valence": -6.12, "conduction": -4.383}, "HSE06_with_spin_orbit_shift": {"valence": -6.078, "conduction": -4.428}}, "edges_in_this_cell's_zone": ["0.06 Å⁻¹ from Γ", "K"], "gap_eV": 1.649, "least_direct_gap_eV": 1.746, "vacuum_rise_from_far_to_facing_side_eV": 1.481, "before_relaxing": {"symbols": ["S", "W", "Te"], "cell": [[3.1702, 0.0, 0.0], [-1.5851, 2.745474, 0.0], [0.0, 0.0, 17.635568]], "positions": [[0.0, 1.830316, 7.0], [0.0, 0.0, 8.583144], [0.0, 1.830316, 10.635568]]}, "relaxed": {"symbols": ["S", "W", "Te"], "cell": [[3.349885, 0.0, 0.0], [-1.674943, 2.901086, 0.0], [0.0, 0.0, 17.371237]], "positions": [[-0.0, 1.934057, 7.0], [-0.0, 0.0, 8.476005], [-0.0, 1.934057, 10.371237]]}}, "second": {"name": "MoTe2", "formula": "MoTe2", "structure_type": "trigonal prisms, like MoS₂", "edges_against_the_facing_vacuum_eV": {"r2SCAN": {"valence": -5.036, "conduction": -3.867}, "HSE06": {"valence": -5.216, "conduction": -3.713}, "HSE06_with_spin_orbit_shift": {"valence": -5.084, "conduction": -3.716}}, "edges_in_this_cell's_zone": ["K", "K"], "gap_eV": 1.367, "least_direct_gap_eV": 1.367, "vacuum_rise_from_far_to_facing_side_eV": 0.0, "before_relaxing": {"symbols": ["Te", "Mo", "Te"], "cell": [[3.5894, 0.0, 0.0], [-1.7947, 3.108512, 0.0], [0.0, 0.0, 17.58497]], "positions": [[0.0, 2.072341, 7.0], [0.0, 0.0, 8.792485], [0.0, 2.072341, 10.58497]]}, "relaxed": {"symbols": ["Te", "Mo", "Te"], "cell": [[3.542262, 0.0, 0.0], [-1.771131, 3.067689, 0.0], [0.0, 0.0, 17.591053]], "positions": [[-0.0, 2.045126, 7.0], [-0.0, 0.0, 8.795526], [-0.0, 2.045126, 10.591053]]}}, "alignment": "type II, with electrons in WTeS and holes in MoTe₂, 0.78 eV apart", "barriers_from_first_into_second_eV": {"electron": 0.586, "hole": -0.868}, "stack": {"principal_strains": [[0.008, 0.008], [-0.0078, -0.0078]], "spacing_A": 3.602, "rigid_binding_meV_per_A2": 17.69, "rise_of_second_sheet_by_the_dipole_eV": -0.126, "before_relaxing": {"symbols": ["S", "W", "Te", "S", "W", "Te", "S", "W", "Te", "S", "W", "Te", "S", "W", "Te", "S", "W", "Te", "S", "W", "Te", "S", "W", "Te", "S", "W", "Te", "S", "W", "Te", "S", "W", "Te", "S", "W", "Te", "S", "W", "Te", "Te", "Mo", "Te", "Te", "Mo", "Te", "Te", "Mo", "Te", "Te", "Mo", "Te", "Te", "Mo", "Te", "Te", "Mo", "Te", "Te", "Mo", "Te", "Te", "Mo", "Te", "Te", "Mo", "Te", "Te", "Mo", "Te", "Te", "Mo", "Te", "Te", "Mo", "Te"], "cell": [[12.174851, 0.0, 0.0], [-6.087426, 10.543729, 0.0], [0.0, 0.0, 24.45429]], "positions": [[-1.404791, 8.380913, 10.371237], [-2.809582, 9.732673, 8.895232], [-1.404791, 8.380913, 7.0], [1.873053, 7.569857, 10.371237], [0.468263, 8.921617, 8.895232], [1.873053, 7.569857, 7.0], [5.150897, 6.758801, 10.371237], [3.746107, 8.110561, 8.895232], [5.150897, 6.758801, 7.0], [8.428742, 5.947745, 10.371237], [7.023952, 7.299505, 8.895232], [8.428742, 5.947745, 7.0], [-0.468264, 5.136689, 10.371237], [-1.873054, 6.488449, 8.895232], [-0.468264, 5.136689, 7.0], [2.80958, 4.325632, 10.371237], [1.40479, 5.677393, 8.895232], [2.80958, 4.325632, 7.0], [6.087425, 3.514576, 10.371237], [4.682635, 4.866337, 8.895232], [6.087425, 3.514576, 7.0], [9.365269, 2.70352, 10.371237], [7.960479, 4.05528, 8.895232], [9.365269, 2.70352, 7.0], [0.468263, 1.892464, 10.371237], [-0.936527, 3.244224, 8.895232], [0.468263, 1.892464, 7.0], [3.746107, 1.081408, 10.371237], [2.341317, 2.433168, 8.895232], [3.746107, 1.081408, 7.0], [7.023952, 0.270352, 10.371237], [5.619162, 1.622112, 8.895232], [7.023952, 0.270352, 7.0], [4.21437, 10.003025, 10.371237], [8.897006, 0.811056, 8.895232], [4.21437, 10.003025, 7.0], [-4.682636, 9.191969, 10.371237], [0.0, 0.0, 8.895232], [-4.682636, 9.191969, 7.0], [8.426567, 0.17, 17.45429], [9.441138, 1.927288, 15.658764], [8.426567, 0.17, 13.863237], [5.382854, 5.441865, 17.45429], [6.397425, 7.199153, 15.658764], [5.382854, 5.441865, 13.863237], [5.382854, 1.927288, 17.45429], [6.397425, 3.684576, 15.658764], [5.382854, 1.927288, 13.863237], [-0.704571, 8.956441, 17.45429], [6.397425, 0.17, 15.658764], [-0.704571, 8.956441, 13.863237], [2.339141, 7.199153, 17.45429], [3.353712, 8.956441, 15.658764], [2.339141, 7.199153, 13.863237], [2.339142, 3.684576, 17.45429], [3.353712, 5.441865, 15.658764], [2.339142, 3.684576, 13.863237], [2.339142, 0.17, 17.45429], [3.353713, 1.927288, 15.658764], [2.339142, 0.17, 13.863237], [-0.704571, 5.441865, 17.45429], [0.31, 7.199153, 15.658764], [-0.704571, 5.441865, 13.863237], [-0.704571, 1.927288, 17.45429], [0.31, 3.684576, 15.658764], [-0.704571, 1.927288, 13.863237], [5.382854, 8.956441, 17.45429], [0.31, 0.17, 15.658764], [5.382854, 8.956441, 13.863237], [-3.748284, 7.199153, 17.45429], [-2.733713, 8.956441, 15.658764], [-3.748284, 7.199153, 13.863237], [8.426567, 3.684576, 17.45429], [-2.733713, 5.441865, 15.658764], [8.426567, 3.684576, 13.863237]]}, "relaxed": {"symbols": ["S", "W", "Te", "S", "W", "Te", "S", "W", "Te", "S", "W", "Te", "S", "W", "Te", "S", "W", "Te", "S", "W", "Te", "S", "W", "Te", "S", "W", "Te", "S", "W", "Te", "S", "W", "Te", "S", "W", "Te", "S", "W", "Te", "Te", "Mo", "Te", "Te", "Mo", "Te", "Te", "Mo", "Te", "Te", "Mo", "Te", "Te", "Mo", "Te", "Te", "Mo", "Te", "Te", "Mo", "Te", "Te", "Mo", "Te", "Te", "Mo", "Te", "Te", "Mo", "Te", "Te", "Mo", "Te", "Te", "Mo", "Te"], "cell": [[12.174851, 0.0, 0.0], [-6.087426, 10.543729, 0.0], [0.0, 0.0, 24.565789]], "positions": [[-1.406743, 8.37763, 10.3489], [-2.809773, 9.733125, 8.886214], [-1.404683, 8.380873, 7.000559], [1.868199, 7.571852, 10.345533], [0.466919, 8.922268, 8.883563], [1.873131, 7.569629, 7.000207], [5.149609, 6.760544, 10.35403], [3.745762, 8.110586, 8.885622], [5.150884, 6.758897, 7.001295], [8.430014, 5.944056, 10.352952], [7.024682, 7.298935, 8.886567], [8.428819, 5.947762, 7.000791], [-0.466116, 5.135534, 10.343314], [-1.873562, 6.487894, 8.883544], [-0.468167, 5.136795, 7.0], [2.811813, 4.329969, 10.348029], [1.405151, 5.677677, 8.882602], [2.809596, 4.325641, 7.000382], [6.088926, 3.515172, 10.35688], [4.684071, 4.867152, 8.884721], [6.087388, 3.514681, 7.001158], [9.366464, 2.701673, 10.355134], [7.961107, 4.054515, 8.884925], [9.365534, 2.703578, 7.001212], [0.471671, 1.893517, 10.352115], [-0.93647, 3.243318, 8.884721], [0.468091, 1.89259, 7.001185], [3.747776, 1.082328, 10.356237], [2.342473, 2.434109, 8.88541], [3.74588, 1.081344, 7.001391], [7.02084, 0.269924, 10.355041], [5.61893, 1.622772, 8.885148], [7.023926, 0.270357, 7.000836], [4.211967, 10.004034, 10.354803], [8.895707, 0.810499, 8.885799], [4.214505, 10.002701, 7.001415], [-4.68216, 9.190848, 10.355634], [3.5e-05, -0.000387, 8.886654], [-4.682492, 9.192095, 7.001578], [8.426762, 0.170057, 17.565521], [9.440565, 1.928044, 15.760939], [8.427925, 0.170791, 13.951631], [5.382879, 5.441989, 17.565509], [6.397143, 7.198975, 15.759878], [5.383417, 5.438044, 13.952116], [5.382761, 1.927194, 17.565414], [6.39695, 3.684144, 15.761278], [5.383829, 1.926715, 13.950385], [-0.704676, 8.956386, 17.565463], [6.398676, 0.170721, 15.761385], [-0.700758, 8.959957, 13.956019], [2.339104, 7.199121, 17.565591], [3.35485, 8.956862, 15.760749], [2.342232, 7.196458, 13.959241], [2.338992, 3.684522, 17.565505], [3.354106, 5.440382, 15.761755], [2.336853, 3.68091, 13.95721], [2.339191, 0.169973, 17.565354], [3.354002, 1.925972, 15.76086], [2.339018, 0.170815, 13.951169], [-0.70448, 5.441953, 17.565789], [0.310641, 7.199835, 15.762285], [-0.706808, 5.444235, 13.960785], [-0.704564, 1.927227, 17.565361], [0.309065, 3.684054, 15.761813], [-0.70893, 1.927658, 13.953756], [5.382798, 8.956487, 17.565167], [0.309861, 0.169862, 15.759504], [5.383553, 8.954909, 13.951366], [-3.748412, 7.199169, 17.565328], [-2.733471, 8.957082, 15.760349], [-3.747869, 7.201722, 13.953308], [8.426467, 3.68464, 17.565407], [-2.735204, 5.442758, 15.761546], [8.423679, 3.686105, 13.951699]]}}, "run_times": ["r²SCAN+rVV10 relaxation of a free sheet in VASP, on 10×10 k-points (3 atoms): 247 s on 16 vCPUs (Intel Xeon).", "r²SCAN and HSE06 bands of a free sheet in VASP, on 18×18 k-points, 2 runs (3 atoms): 262 to 421 s each on 16 vCPUs (AMD EPYC, Intel Xeon).", "r²SCAN bands of a free sheet with spin–orbit coupling in VASP, on 36×36 k-points, 2 runs (3 atoms): 406 to 440 s each on 16 vCPUs (Intel Xeon).", "r²SCAN+rVV10 relaxation of a free sheet in VASP, on 9×9 k-points (3 atoms): 271 s on 16 vCPUs (Intel Xeon).", "r²SCAN+rVV10 search for the stack's spacing in VASP, on 2×2 k-points (75 atoms): 2,897 s on 60 vCPUs (AMD EPYC).", "r²SCAN+rVV10 relaxation of the stack in VASP, on 2×2 k-points (75 atoms): 1,305 s on 60 vCPUs (Intel Xeon).", "r²SCAN+rVV10 energy and dipole of the stack in VASP, on 2×2 k-points (75 atoms): 684 s on 60 vCPUs (Intel Xeon).", "r²SCAN+rVV10 energy and dipole of the stack's lower sheet in VASP, on 2×2 k-points (39 atoms): 444 s on 60 vCPUs (AMD EPYC).", "r²SCAN+rVV10 energy and dipole of the stack's upper sheet in VASP, on 2×2 k-points (36 atoms): 487 s on 60 vCPUs (Intel Xeon)."]}